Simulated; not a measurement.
{"formula": "C8H12N8O5", "space_group": "P-1", "property": "relaxed structure and formation energy", "method": {"name": "r²SCAN+rVV10", "program": "dft", "known_error": "On molecular and organic crystals with hydrogen in our tests, none with a Hubbard U, it put 14 formation energies 0.1 eV per atom below their measured enthalpies, and made volumes 5% too small, on average. Its competing phases and elements may have used any of our builds. Put on one zero, their energies agreed within 0.13 meV per atom in nine of ten, but about one magnetic run in fifty ended in another state."}, "notes": ["The hull is built from a list of measured and predicted phases of these elements, in the same method. Most of those were relaxed by a learned potential and then loosely by DFT, which in a few left the potential's cell as it was.", "The formation energy leaves out zero-point energy, which matters with so much hydrogen, and in our tests those of compounds rich in N–H bonds lay 0.06 to 0.19 eV per atom below their measured enthalpies.", "The cohesive energy is relative to free atoms, and not to free molecules.", "An organic compound can lie far above the hull and still keep, since its bonds change only over high barriers.", "The groups are judged by their atoms' distances, and leave out bonds to metals.", "A label such as C1 counts that element's sites, in the structure's order.", "The formation energy is relative to graphite, H₂ molecules, O₂ molecules and N₂ molecules.", "Our list of phases has no other structure of this formula, so none was compared.", "In a crystal of molecules, the gap in r²SCAN+rVV10 was typically 35 to 45% narrower than by G₀W₀ in our tests."], "structure": {"cell": {"a": 7.992, "b": 8.152, "c": 9.688, "alpha": 112.22, "beta": 99.64, "gamma": 97.64}, "sites": [["C", "2i", 0.0694, 0.195, 0.234], ["C", "2i", 0.1464, 0.8411, 0.4247], ["C", "2i", 0.2067, 0.7038, 0.0264], ["C", "2i", 0.2265, 0.8503, 0.2966], ["C", "2i", 0.2361, 0.4585, 0.4431], ["C", "2i", 0.2907, 0.3782, 0.2075], ["C", "2i", 0.3609, 0.9844, 0.3179], ["C", "2i", 0.4215, 0.9859, 0.1874], ["H", "2i", 0.0443, 0.2781, 0.4636], ["H", "2i", 0.0505, 0.6155, 0.1446], ["H", "2i", 0.0966, 0.0392, 0.9274], ["H", "2i", 0.1322, 0.9598, 0.7398], ["H", "2i", 0.1879, 0.5317, 0.6558], ["H", "2i", 0.2189, 0.3249, 0.7688], ["H", "2i", 0.3072, 0.1687, 0.6975], ["H", "2i", 0.3526, 0.6825, 0.642], ["H", "2i", 0.3572, 0.3359, 0.0036], ["H", "2i", 0.3811, 0.8457, 0.9546], ["H", "2i", 0.4202, 0.0912, 0.4302], ["H", "2i", 0.4854, 0.5257, 0.1653], ["O", "2i", 0.0088, 0.7218, 0.3827], ["O", "2i", 0.1416, 0.579, 0.8994], ["O", "2i", 0.2203, 0.9483, 0.5591], ["O", "2i", 0.3241, 0.2817, 0.7883], ["O", "2i", 0.4616, 0.8954, 0.8093], ["N", "2i", 0.0627, 0.9462, 0.8154], ["N", "2i", 0.1069, 0.3066, 0.3855], ["N", "2i", 0.1512, 0.7155, 0.1552], ["N", "2i", 0.162, 0.2258, 0.1413], ["N", "2i", 0.2608, 0.5647, 0.5905], ["N", "2i", 0.3303, 0.4987, 0.3557], ["N", "2i", 0.34, 0.8423, 0.049], ["N", "2i", 0.3862, 0.4138, 0.1184]], "relaxed_in": "r²SCAN+rVV10", "before_relaxation": {"source": "a measured one from the Crystallography Open Database", "space_group": "P-1", "cell": {"a": 8.169, "b": 8.347, "c": 9.786, "alpha": 113.11, "beta": 98.2, "gamma": 99.32}, "sites": [["C", "2i", 0.0684, 0.1948, 0.2363], ["C", "2i", 0.1493, 0.8431, 0.4258], ["C", "2i", 0.2061, 0.7049, 0.0275], ["C", "2i", 0.2273, 0.8526, 0.2975], ["C", "2i", 0.2338, 0.4561, 0.4441], ["C", "2i", 0.2872, 0.3767, 0.2092], ["C", "2i", 0.3587, 0.9855, 0.3176], ["C", "2i", 0.4193, 0.9869, 0.187], ["H", "2i", 0.0174, 0.2808, 0.5379], ["H", "2i", 0.072, 0.635, 0.149], ["H", "2i", 0.086, 0.018, 0.906], ["H", "2i", 0.114, 0.962, 0.749], ["H", "2i", 0.194, 0.531, 0.653], ["H", "2i", 0.24, 0.334, 0.771], ["H", "2i", 0.309, 0.178, 0.71], ["H", "2i", 0.338, 0.663, 0.629], ["H", "2i", 0.355, 0.347, 0.025], ["H", "2i", 0.374, 0.844, 0.969], ["H", "2i", 0.405, 0.074, 0.412], ["H", "2i", 0.471, 0.516, 0.168], ["O", "2i", 0.0161, 0.7227, 0.3848], ["O", "2i", 0.1423, 0.5817, 0.9019], ["O", "2i", 0.2211, 0.9513, 0.558], ["O", "2i", 0.3227, 0.2866, 0.79], ["O", "2i", 0.4654, 0.8954, 0.8096], ["N", "2i", 0.0618, 0.9455, 0.813], ["N", "2i", 0.1046, 0.3059, 0.3871], ["N", "2i", 0.1527, 0.7174, 0.1566], ["N", "2i", 0.1596, 0.2247, 0.1428], ["N", "2i", 0.2594, 0.5616, 0.5902], ["N", "2i", 0.3278, 0.4956, 0.3572], ["N", "2i", 0.3387, 0.8437, 0.0501], ["N", "2i", 0.3813, 0.412, 0.1207]]}}, "values": {"formation_energy_eV_per_atom": -0.508, "energy_above_hull_meV_per_atom": 53, "cohesive_energy_eV_per_atom": 4.82, "band_gap_eV": 3.32, "gap_is_direct": false, "least_direct_gap_eV": 3.38, "density_g_per_cm3": 1.77, "volume_Å3_per_atom": 8.52, "magnetic_order": "none", "covalent_groups_of_non_metals_per_formula_unit": {"C3H7N6": 1, "C5H3N2O4": 1, "H2O": 1}, "dimensions_of_bonding": 0, "is_polar": false, "nearest_neighbours_Å": {"H–O": 0.97, "H–N": 1.01, "C–H": 1.08, "C–O": 1.23, "C–N": 1.32, "C–C": 1.35}, "neighbours": {"C1, C5 and C6": "3 N at 1.32 to 1.36 Å", "C2": "2 O at 1.25 and 1.26 Å (126° apart) and 1 C at 1.51 Å", "C3": "1 O at 1.23 Å and 2 N at 1.37 Å", "C4": "2 C at 1.35 and 1.51 Å and 1 N at 1.36 Å", "C7": "1 H at 1.08 Å and 2 C at 1.35 and 1.43 Å (C–C–C 119°)", "C8": "1 O at 1.24 Å, 1 N at 1.38 Å and 1 C at 1.43 Å", "H1": "1 N at 1.05 Å, facing 1 O at 1.62 Å (N–H···O 164°)", "H2, H4, H8, H9, H10 and H12": "1 N at 1.02 to 1.03 Å, facing 1 O at 1.80 to 1.97 Å (N–H···O 151 to 174°)", "H3": "1 N at 1.02 Å, facing 1 N at 1.98 Å (N–H···N 178°)", "H5": "1 N at 1.01 Å, facing 1 O at 2.29 Å (N–H···O 134°)", "H6": "1 O at 0.97 Å, facing 1 O at 2.03 Å (O–H···O 145°)", "H7": "1 O at 0.98 Å, facing 1 O at 1.74 Å (O–H···O 161°)", "H11": "1 C at 1.08 Å", "O1, O2, O3 and O5": "1 C at 1.23 to 1.26 Å", "O4": "2 H at 0.97 and 0.98 Å (103° apart)", "N1, N5 and N8": "2 H at 1.01 to 1.02 Å (118 to 120° apart) and 1 C at 1.32 to 1.33 Å", "N2, N3 and N7": "1 H at 1.03 to 1.05 Å and 2 C at 1.36 to 1.38 Å (C–N–C 120 to 126°)", "N4 and N6": "2 C at 1.32 to 1.36 Å (115 to 116° apart)"}, "lowest_mixture_of_other_formulas": [{"formula": "NH4CH2O2N", "space_group": "Ibam", "share_of_atoms": 0.458, "formation_energy_eV_per_atom": -0.731, "structure_is_from": "the Materials Project"}, {"formula": "NH4HCO3", "space_group": "Pccn", "share_of_atoms": 0.227, "formation_energy_eV_per_atom": -0.965, "structure_is_from": "the Materials Project"}, {"formula": "C", "share_of_atoms": 0.178}, {"formula": "N2", "space_group": "P4_2/mnm", "share_of_atoms": 0.136, "formation_energy_eV_per_atom": -0.047, "structure_is_from": "the Materials Project"}], "energy_above_that_mixture_meV_per_atom": 53}, "measured": ["The calculation began from the structure of COD 7206674 (Xu et al., CrystEngComm, 2011, doi:10.1039/c1ce05623a).", "Measured: volume 9.00 Å³/atom (265 K, diffraction).", "Measured: volume 8.94 Å³/atom (200 K, diffraction)."], "notes_on_the_results": {"notes": ["DFT reaches this structure both by itself and after a learned potential has taken the relaxation's first steps. No distortion of lower symmetry was looked for, except any that an order of spins or orbitals brings, so the crystal may be unstable against one.", "The strongest bonds, judged by their lengths, form separate C₃H₇N₆, C₅H₃O₄N₂ and H₂O groups, and the shortest contact between those is H–O at 1.62 Å. Between atoms other than H it is O–N at 2.64 Å.", "No moments survive from a start with parallel spins.", "The band gap is indirect, from the zone-boundary point k = (0, 0, 0.5) to the zone-boundary point k = (0.5, 0, −0.5). The least direct gap lies at the zone-boundary point k = (0.5, 0, −0.5). Here k is in the reciprocal axes of the conventional cell."]}, "run_times": {"relaxation_and_ground_state": ["The learned potential PET-MAD, first guess at the structure, which DFT may not use (66 atoms): 51 s on 4 vCPUs (AMD EPYC).", "r²SCAN+rVV10 single point, 2 runs (66 atoms, 18 k-points, spin-polarised): 10 s each on 16 vCPUs (AMD EPYC).", "r²SCAN+rVV10 relaxation, 4 runs (66 atoms): from 10 s (18 k-points, 2 steps) to 44 s (80 k-points, 2 steps) on 16 vCPUs, summing to 1.7 min.", "r²SCAN+rVV10 single point with band energies, 3 runs (66 atoms, 18 k-points): from 18 s (bands at 15 k-points) to 43 s (bands at 84 k-points) on 16 vCPUs (Intel Xeon), summing to 92 s.", "Together these used 60 vCPU-minutes."]}}